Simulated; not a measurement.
{"series": "MoO(OH)Cl2* → MoOCl2* + OH*, on the clean faces of conductors", "what_changes": "the face", "about": "These values are gathered from the members' own records, and the series may have further members that aren't given here. A pair of members is compared in the methods that have both. The methods disagree on it if two put it in opposite orders, each by more than any stated margin, and it's otherwise too close to tell if one is within that margin. Signs are counted likewise. A percentage is null where the mean size is within the margin. Agreement between methods doesn't show that they're right.", "quantities": [{"quantity": "the reaction's energy, in eV", "methods_and_checks": ["Plane-wave PAW DFT. rev-vdW-DF2 made the structures and vibrations, from starts that learned potentials proposed, and r²SCAN+rVV10, optB88-vdW and RPBE are single points on those structures. optB88-vdW is close kin to rev-vdW-DF2, so their agreement shows little, and RPBE has no dispersion, so it binds large fragments too weakly. A star marks what is adsorbed. Each fragment is alone in its cell on a clean face, where a film that grows is crowded and rough. Energies are electronic, with no zero-point energy unless they say so. Against 9 binding energies of H, O and small molecules on Ru, Rh and Ir, derived from measurements, the mean absolute error was 0.33 eV (29% of the mean size) in rev-vdW-DF2, 0.49 (43%) in r²SCAN+rVV10, 0.33 (29%) in optB88-vdW and 0.29 (25%) in RPBE. In rev-vdW-DF2, all of them were too strong. RPBE's error is mostly that of NH₃ and two alkanes, which it binds too weakly or not at all. In rev-vdW-DF2, 7 differences between them of over 0.2 eV (0.61 on average) were 25% off, and 100% had the right sign. So rev-vdW-DF2 missed our pass mark (0.2 eV and 25%, with differences under 50% off and 85% right in sign). Trends between faces are barely tested. No measured case had a halogen, a precursor or a large ligand, or was on Mo or a compound. In all 26 whole reactions that were checked against tabulated enthalpies (of metal halides, carbonyls and RuO₄), all four methods put the way from the gaseous precursor to the film too far uphill, by a mean 1.6 to 1.9 eV a molecule (47% to 57% of the mean size). Their spread doesn't show this error, and how it's shared among the steps is unknown."], "members": [{"member": "Mo(110)", "rev-vdW-DF2": -0.25, "r²SCAN+rVV10": -0.21, "optB88-vdW": -0.29}, {"member": "Mo(111)", "rev-vdW-DF2": -0.08, "r²SCAN+rVV10": -0.05, "optB88-vdW": -0.13, "RPBE": -0.36}, {"member": "Mo(321)", "rev-vdW-DF2": -0.46, "r²SCAN+rVV10": -0.46, "RPBE": -0.51}, {"member": "Mo₃Si(110)", "rev-vdW-DF2": 0.0, "r²SCAN+rVV10": 0.08, "optB88-vdW": -0.01, "RPBE": -0.22}, {"member": "Mo₅Si₃(110)", "rev-vdW-DF2": -0.13, "r²SCAN+rVV10": -0.14, "optB88-vdW": -0.11, "RPBE": 0.03}, {"member": "hexagonal MoSi₂(10-11)", "rev-vdW-DF2": -0.89, "r²SCAN+rVV10": -0.89, "optB88-vdW": -0.91, "RPBE": -0.84}, {"member": "tetragonal MoSi₂(110)", "rev-vdW-DF2": 0.05, "r²SCAN+rVV10": -0.02, "optB88-vdW": 0.0, "RPBE": 0.19}, {"member": "tetragonal MoSi₂(112)", "rev-vdW-DF2": -0.57, "r²SCAN+rVV10": -0.67, "optB88-vdW": -0.56, "RPBE": -0.8}, {"member": "β-Mo₂N(001)", "rev-vdW-DF2": 0.86, "r²SCAN+rVV10": 0.92, "optB88-vdW": 0.83, "RPBE": 0.84}]}, {"quantity": "the barrier, as the rise from the reactants to the highest of them, the top and the products, in eV", "methods_and_checks": ["Plane-wave PAW DFT. rev-vdW-DF2 made the structures and vibrations, from starts that learned potentials proposed, and r²SCAN+rVV10, optB88-vdW and RPBE are single points on those structures. optB88-vdW is close kin to rev-vdW-DF2, so their agreement shows little, and RPBE has no dispersion, so it binds large fragments too weakly. A star marks what is adsorbed. Each fragment is alone in its cell on a clean face, where a film that grows is crowded and rough. Energies are electronic, with no zero-point energy unless they say so. Against 15 barriers of small molecules on Ru, Rh, Ir and NiAl, derived from measurements (three are those of functionals that match molecular beams, one of them RPBE), the mean absolute error was 0.41 eV (46% of the mean size) in rev-vdW-DF2, 0.50 (55%) in r²SCAN+rVV10, 0.35 (39%) in optB88-vdW and 0.16 (18%) in RPBE. On average rev-vdW-DF2 put the 7 from the gas 0.56 eV (77%) too low, the 5 splittings on the surface 0.29 eV (31%) too low and the 3 recombinations 0.28 eV (22%) too high. In rev-vdW-DF2, 29 differences between them of over 0.2 eV (0.87 on average) were 58% off, and 86% had the right sign. So rev-vdW-DF2 missed our pass mark (0.2 eV and 25%, with differences under 50% off and 85% right in sign). RPBE met it. Trends between faces are barely tested. No measured case had a halogen, a precursor or a large ligand, or was on Mo or a silicide. In all 26 whole reactions that were checked against tabulated enthalpies (of metal halides, carbonyls and RuO₄), all four methods put the way from the gaseous precursor to the film too far uphill, by a mean 1.6 to 1.9 eV a molecule (47% to 57% of the mean size). Their spread doesn't show this error, and how it's shared among the steps is unknown."], "members": [{"member": "Mo(110)", "note": "Further bonds part past its top. On a rigid slab the saddle has no imaginary mode, so its lowest one is left out of the rates.", "r²SCAN+rVV10": 0.59, "optB88-vdW": 0.46, "RPBE": 0.27}, {"member": "Mo(111)", "rev-vdW-DF2": 0.46, "r²SCAN+rVV10": 0.52, "optB88-vdW": 0.41, "RPBE": 0.31}, {"member": "Mo(321)", "note": "Further bonds part past its top.", "rev-vdW-DF2": 0.43, "r²SCAN+rVV10": 0.47, "optB88-vdW": 0.44, "RPBE": 0.42}, {"member": "Mo₃Si(110)", "rev-vdW-DF2": 0.43, "optB88-vdW": 0.41, "RPBE": 0.34}, {"member": "Mo₅Si₃(110)", "note": "On the lowest proposed path DFT found no saddle, and its start relaxed straight to the products. ", "r²SCAN+rVV10": 0.43, "optB88-vdW": 0.49, "RPBE": 0.66}, {"member": "hexagonal MoSi₂(10-11)", "rev-vdW-DF2": 0.36, "r²SCAN+rVV10": 0.55, "optB88-vdW": 0.32, "RPBE": 0.3}, {"member": "tetragonal MoSi₂(110)", "rev-vdW-DF2": 0.7, "r²SCAN+rVV10": 0.69, "optB88-vdW": 0.69, "RPBE": 0.88}, {"member": "tetragonal MoSi₂(112)", "rev-vdW-DF2": 0.12, "r²SCAN+rVV10": 0.1, "optB88-vdW": 0.1, "RPBE": 0.04}, {"member": "β-Mo₂N(001)", "note": "The top has a moment in r²SCAN+rVV10 that differs from rev-vdW-DF2's by over 2 μB, so that energy may include the slab's own magnetism.", "rev-vdW-DF2": 1.16, "r²SCAN+rVV10": 1.05, "optB88-vdW": 1.15, "RPBE": 1.09}]}]}